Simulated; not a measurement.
{"formula": "C9H3N3", "space_group": "P2_1", "property": "orbital make-up of the electronic states", "method": {"name": "r²SCAN+rVV10, with Löwdin's projections of the states", "program": "our DFT code", "known_error": "In our tests on 61 crystals, our DFT code and VASP agreed within 0.05 eV on a centre and 1 point on a share nine times in ten, but another choice of orbitals often changes a share by 10 to 60% of itself, and typically moves a centre by 0.1 eV, or by 0.3 for an early metal's d and 0.7 for a metal's p."}, "notes": ["Our DFT code projects the states on free atoms' orbitals, made orthogonal by Löwdin's method, and our own script averages over energy, so counts and shares are approximate.", "A shell's centre is the mean energy of the middle 80% of its filled states, over all its element's atoms, and its marks are the means around their 10% and 90% points. Its count includes its share of the bonds, so a formally empty shell has one too.", "What a shell has below the lowest energy that is counted, as in the 2s bands of N, O and F, is left out, so its count can be short.", "Energies are from the valence-band top, and states are counted down to −12 eV. A shell may have gaps between its marks, so its centre is a mean and needn't be a level. Weight in a distant band can pull a mark far out, and the centre too.", "The shares of the highest filled and the lowest empty state are means over any states that are degenerate with them. Those within 0.3 eV can differ, since a flatter band nearby can outweigh that state.", "The rest of the states lies in shells that aren't named, such as most elements' outer s, or in no orbital, as between the atoms.", "The remaining notes are on the crystal's structure and ground state.", "In a crystal of molecules, the gap in r²SCAN+rVV10 was typically 35 to 45% narrower than by G₀W₀ in our tests."], "values": {"filled_shells": {"C 2p": {"electrons_per_atom": 2.7, "centre_eV": -4.34, "lower_mark_eV": -9.8, "upper_mark_eV": -0.8}, "H 1s": {"electrons_per_atom": 0.7, "centre_eV": -5.36, "lower_mark_eV": -9.7, "upper_mark_eV": -3.1}, "N 2p": {"electrons_per_atom": 3.5, "centre_eV": -2.18, "lower_mark_eV": -3.3, "upper_mark_eV": -0.9}}, "shares_within_0.3_eV_of_the_valence_band_top_percent": {"C 2p": 74, "N 2p": 25, "the rest": 1}, "shares_within_0.3_eV_of_the_conduction_band_bottom_percent": {"C 2p": 79, "N 2p": 17, "the rest": 3}, "shares_of_the_highest_filled_state_percent": {"C 2p": 77, "N 2p": 22, "the rest": 1}, "shares_of_the_lowest_empty_state_percent": {"C 2p": 78, "N 2p": 18, "the rest": 4}}, "structure": {"cell": {"a": 3.793, "b": 7.683, "c": 13.15, "beta": 90.04}, "sites": [["C", "2a", 0.0307, 0, 0.339], ["C", "2a", 0.0795, 0.7221, 0.2515], ["C", "2a", 0.0957, 0.2936, 0.832], ["C", "2a", 0.1407, 0.8267, 0.3365], ["C", "2a", 0.1718, 0.1879, 0.9182], ["C", "2a", 0.1441, 0.5682, 0.7456], ["C", "2a", 0.208, 0.4666, 0.8316], ["C", "2a", 0.2716, 0.7425, 0.7438], ["C", "2a", 0.3164, 0.7539, 0.4223], ["H", "2a", 0.0823, 0.0798, 0.405], ["H", "2a", 0.1687, 0.5885, 0.2505], ["H", "2a", 0.348, 0.5199, 0.8963], ["N", "2a", 0.2422, 0.1026, 0.9877], ["N", "2a", 0.3859, 0.8819, 0.7432], ["N", "2a", 0.4601, 0.6936, 0.4914]], "relaxed_in": "r²SCAN+rVV10", "starting_structure": "a measured one from the Crystallography Open Database"}, "ground_state": {"method": "r²SCAN+rVV10", "program": "our DFT code", "energy_above_hull_meV_per_atom": 385, "magnetic_order": "none"}, "run_times": {"this_property": ["Our DFT code, r²SCAN+rVV10 single point with density of states (30 atoms, 84 k-points, 600-point k-mesh for the density of states): 93 s on 16 vCPUs (AMD EPYC)."]}}